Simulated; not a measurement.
{"formula": "SnF4", "space_group": "I4/mmm", "property": "point defect", "of": {"defect": "interstitial F"}, "method": {"name": "r²SCAN+rVV10 supercell at one k-point, searched from several starting structures in PBEsol, corrected for its size, and set against HSE06's band edges", "program": "VASP 6.6.1, with our DFT code for the band edges and the permittivity, and pydefect 0.10.1 for the correction", "known_error": "This sort of defect wasn't checked systematically, but donors' levels deeper than 0.1 eV were 0.4 eV from measured ones on average, and anion vacancies' 0.6 eV; formation energies were 0.5 eV off for Schottky and Frenkel pairs, nearly all in halides, and a like calculation of neutral oxygen vacancies was 0.8 eV off."}, "notes": ["Charges from +1 to −1 were calculated, in a supercell of 80 atoms whose images lie 11.2 Å apart. There, at one mean-value k-point, away from Γ, VASP relaxed twelve defect structures with PBEsol, and then, with r²SCAN+rVV10, the best at each charge that the defect held. A relaxation stops, often at its first step in the second functional, once it is predicted to gain under 4 meV more in the first or 8 meV in the second, and that gain is counted. One that runs out of steps may have up to 50 meV left. The size correction (after Kumagai and Oba) uses a static permittivity of 4.0 to 10.5 by axis.", "Only its likeliest places were calculated, so a lower one may have been missed. Only the nearest neighbours are listed, so longer bonds may be left out.", "The remaining notes are on the crystal's structure and ground state.", "The gap of a halide in r²SCAN+rVV10 is typically 25 to 35% too narrow, by our tests."], "caution": "Some of these results are doubtful; see the notes after them.", "values": {"stable_charges": null, "transition_levels": null, "formation_energy_with_fermi_level_at_valence_band_top_eV": null, "formation_energy_with_fermi_level_in_mid_gap_eV": null}, "structure": {"cell": {"a": 4.062, "c": 7.67}, "sites": [["Sn", "2a", 0, 0, 0], ["F", "4c", 0, 0.5, 0], ["F", "4e", 0, 0, 0.2462]], "relaxed_in": "r²SCAN+rVV10", "starting_structure": "a measured one from the Crystallography Open Database"}, "ground_state": {"method": "r²SCAN+rVV10", "program": "our DFT code", "energy_above_hull_meV_per_atom": 0, "magnetic_order": "none"}, "notes_on_the_results": {"notes": ["The band edges are HSE06's, by our DFT code, 5.7 eV apart. Aligned by the mean electrostatic potential, HSE06's valence-band top lies 1.13 eV below r²SCAN+rVV10's, and its conduction-band bottom 0.36 eV above r²SCAN+rVV10's, whose gap is 4.18 eV with the supercell's settings. These values leave out spin–orbit coupling, which hardly changes the ground state's gap. Unless it is said below, a deep level stays put while those edges move, so its depth changes by that edge's shift.", "The defect's levels aren't settled, since at a charge of −1 a run didn't finish or didn't settle.", "The study goes on without counting those runs of the defect, so none of the numbers below is settled. As the Fermi level rises through the gap, the defect's charge goes from +1 to 0, then −1. (+1/0) isn't settled: it comes out 0.70 eV above the valence-band top and 4.97 eV below the conduction-band bottom, but would move towards the trapped hole's level by as much as that one is too deep. The crossing (+1/−1) doesn't depend on that, and lies 1.81 eV above the valence-band top. (0/−1) lies 2.91 eV above the valence-band top and 2.76 eV below the conduction-band bottom: its hole traps itself on a pair of F that were 2.23 Å apart. That comes from the closed shell's own orbital, counted from the band edge, which avoids the self-interaction that spreads such a carrier. This level moves with that edge, so HSE06's shift is no part of its depth.", "At a charge of −1, it has 2 Sn at 2.09 Å and 5 F at 2.23 to 2.46 Å, and one F atom has moved 1.1 Å away from it. At a charge of +1, it has 2 F at 1.67 to 1.96 Å, and one F atom has moved 0.8 Å away from it. At a charge of 0 the defect has the trapped hole. It is shared by two F, which close from 2.23 to 1.91 Å and hold 48% of its orbital each.", "Formation energy, not settled: 1.46 eV with the Fermi level in mid-gap (0.76 eV at the valence-band top and −1.30 eV at the conduction-band bottom), under the conditions of growth that favour the defect most, with a chemical potential, counted from the element at 0 K, of −1.09 eV for F, in equilibrium with F₂ gas at 1000 K and 1 bar. Under the conditions that favour it least, it costs 1.70 eV more. Where the energy is below zero, the defect would form until it had moved the Fermi level.", "At a charge of 0 the defect can capture an electron from the conduction-band bottom, which frees 2.76 eV. Its luminescence isn't settled, since its levels aren't, so these numbers are only for information. The atoms then move, by 3.9 amu^½ Å in mass-weighted distance, and give 2.24 eV to phonons, so the emission peaks at 0.53 eV. Of that relaxation, 0.57 eV is the correction for the cell's size, mostly for the ions' polarisation beyond it. The motion and its forces are only those within the cell. By the forces that set off that motion, the phonons' mean energy is 57 meV, and so the Huang–Rhys factor is 39. That makes the band 0.84 eV wide at half its height in the cold, and 0.94 eV at 300 K. The two states' parabolas cross 0.03 eV up, which is the classical barrier to capture without light. Any error in HSE06's gap passes into these energies.", "At a charge of −1 at least one starting structure didn't settle, or rearranged the whole cell, and is left out.", "The remaining notes are on the crystal's structure and ground state.", "Learned potentials relaxed some other structures of this formula and put them higher, and DFT didn't calculate them, so one may still be lower."]}, "run_times": {"this_property": ["Our DFT code, r²SCAN single point, 2 runs (5 atoms): 4 s (128 k-points) and 6 s (600 k-points) on 4 vCPUs (AMD EPYC).", "Our DFT code, r²SCAN single point with band energies, 3 runs (5 atoms): from 4 s (7×7×7 k-mesh, bands at 4 k-points) to 7 s (128 k-points, bands at 90 k-points) on 4 vCPUs (AMD EPYC), summing to 16 s.", "Our DFT code, HSE06 single point with band energies (5 atoms, 75 k-points, bands at 1 k-point): 8 s on 16 vCPUs (AMD EPYC).", "Our DFT code, r²SCAN DFPT Γ-point phonons, permittivity and Born charges with their ground state (5 atoms, 128 k-points, further k-points of its own for the field's response): 15 s on 4 vCPUs (AMD EPYC).", "pydefect, finite-size charge corrections, 18 runs: 2 to 3 s each on 4 vCPUs (AMD EPYC), summing to 53 s.", "Its runs, timed or not, include those on the perfect crystal, and any on an element, but not those behind its hull of competing phases."]}}